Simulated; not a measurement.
{"material": "amorphous Ga₀.₈Al₀.₂O₁.₅ on GaN", "family": "amorphous insulators on GaN and silicon carbide", "design": {"channel": "GaN", "host": "Ga", "guest": "Al", "share": 0.2, "nitrogen": 0}, "what": "one cell of amorphous Ga₀.₈Al₀.₂O₁.₅", "formula": "Al10Ga40O75", "method": "Quenched from the melt with the learned potential PET-MAD, which also gave the vibrations, and relaxed with its cell in r²SCAN (our DFT code). The gap with vibrations is from one snapshot, so its difference from the gap at rest is noisy. A gap is at Γ. It passes over one filled level for every 20 anions, and up to as many empty ones that are spread over fewer than ten atoms. The optical permittivity is from r²SCAN in VASP.", "check_against_measurements": {"summary": "Barriers for holes were compared with 18 photoemission values from three groups, mostly of simple oxides on GaN. A change of insulator within one group's values was 0.63 eV off, against 1.03 eV for predicting no change, but among the metal oxides alone it was hardly better than predicting no change. Barriers for electrons failed the same check (1.6 eV off, no better than no change), and oxynitrides, the interface's own dipole and the other properties are unchecked.", "properties": {"barrier for holes": {"bar": "missed, with an error in a change of 0.63 eV, where 0.5 was allowed and predicting no change gives 1.03", "least_change_taken_as_resolved": "0.65 eV"}}, "failed": {"barrier for electrons": "an error in a change of 1.63 eV, against a bar of 0.50 and 1.60 for predicting no change"}}, "known_limit": "Against 12 measured cases on GaN and SiC, ten of this method's conduction edges were within about 0.8 eV, as often high as low. MgO's was about 3 eV too low, and that of an oxide of Al and Ti 1.5 eV too high. So a change in the barrier for electrons between insulators was no better than predicting none.", "caveats": ["By our own rule, a cell is partly crystallised if its cations' strongest Bragg peak is over half a perfect crystal's. Glassy ones have 0.15 to 0.4 of it, and some lie between.", "The hybrid's gaps of these glasses can miss those of real films by about 2 eV either way. Silica's is 9.9 eV against a measured 8.9 (Afanas'ev and Stesmans, 2000), and MgO's barriers on GaN are 2.3 eV for holes and 0.1 for electrons, against a measured 1.2 and 2.8 (Supardan and colleagues, 2019)."], "quench_ps": 13.8, "partly_crystallised": false, "density_g_cm3": 4.467, "optical_permittivity_zz": 3.155, "gap_ev": {"r2scan": 2.724, "hse06": 3.884, "dielectric_dependent_pbe0": 5.303, "dielectric_dependent_pbe0_with_vibrations": 5.16}, "cations": {"Al": {"anions_around": 4.4, "median_bond_angstrom": 1.785}, "Ga": {"anions_around": 4.425, "median_bond_angstrom": 1.88}}, "largest_force_left_ev_angstrom": 0.025, "structure_from_learned_potential": {"lattice_angstrom": [[11.663, 0.0, 0.0], [0.0, 11.663, 0.0], [0.0, 0.0, 11.663]], "sites_fractional": [["Ga", 0.0188, 0.6849, 0.4601], ["O", 0.2722, 0.6679, 0.2469], ["O", 0.8764, 0.5566, 0.9785], ["O", 0.6602, 0.2392, 0.9634], ["O", 0.6922, 0.8697, 0.3969], ["O", 0.2535, 0.0637, 0.8039], ["O", 0.7708, 0.3268, 0.4055], ["Ga", 0.0893, 0.9311, 0.3397], ["O", 0.0607, 0.8993, 0.1937], ["O", 0.5125, 0.5188, 0.6356], ["O", 0.9107, 0.5296, 0.458], ["O", 0.4625, 0.373, 0.028], ["O", 0.0685, 0.4024, 0.5593], ["O", 0.1308, 0.8046, 0.4177], ["Ga", 0.364, 0.1883, 0.8099], ["O", 0.9234, 0.7577, 0.8324], ["Ga", 0.0931, 0.7799, 0.8513], ["Ga", 0.2775, 0.7099, 0.4042], ["Ga", 0.447, 0.4938, 0.3], ["Ga", 0.8467, 0.557, 0.6099], ["O", 0.5016, 0.1269, 0.8194], ["Ga", 0.815, 0.2297, 0.9843], ["Ga", 0.1942, 0.4708, 0.4828], ["Al", 0.4675, 0.5343, 0.0109], ["Ga", 0.5305, 0.9396, 0.0774], ["Ga", 0.5813, 0.1141, 0.501], ["Ga", 0.8383, 0.858, 0.322], ["O", 0.5531, 0.9777, 0.5785], ["O", 0.3327, 0.4101, 0.2215], ["Al", 0.0398, 0.2688, 0.8604], ["Ga", 0.0903, 0.231, 0.5702], ["Ga", 0.438, 0.8688, 0.5566], ["O", 0.9599, 0.5361, 0.7372], ["O", 0.9207, 0.0065, 0.7658], ["Ga", 0.4302, 0.3063, 0.5404], ["Ga", 0.555, 0.165, 0.2287], ["Al", 0.1565, 0.8879, 0.0859], ["O", 0.4104, 0.8235, 0.4054], ["O", 0.0853, 0.8612, 0.7116], ["O", 0.095, 0.6397, 0.9298], ["Ga", 0.6686, 0.8677, 0.552], ["O", 0.8375, 0.3891, 0.6087], ["Al", 0.6044, 0.3456, 0.0554], ["O", 0.8922, 0.7146, 0.351], ["Ga", 0.8631, 0.1136, 0.4152], ["O", 0.4549, 0.9352, 0.9477], ["Al", 0.7844, 0.4937, 0.0823], ["O", 0.9614, 0.3284, 0.3209], ["O", 0.3962, 0.1583, 0.495], ["O", 0.6483, 0.4865, 0.0208], ["Ga", 0.337, 0.3056, 0.0971], ["Ga", 0.3777, 0.4646, 0.7107], ["O", 0.176, 0.2461, 0.4263], ["Al", 0.2567, 0.122, 0.4591], ["Al", 0.8742, 0.6153, 0.8368], ["O", 0.6948, 0.5283, 0.5062], ["O", 0.2233, 0.0318, 0.34], ["O", 0.2329, 0.0208, 0.0818], ["O", 0.4038, 0.1723, 0.1762], ["Ga", 0.7778, 0.0357, 0.1555], ["O", 0.7922, 0.8867, 0.1787], ["O", 0.1684, 0.6247, 0.5006], ["Ga", 0.7952, 0.0466, 0.6759], ["Ga", 0.7806, 0.5925, 0.3617], ["O", 0.2915, 0.2342, 0.9517], ["O", 0.1656, 0.0822, 0.5745], ["O", 0.498, 0.8344, 0.1888], ["O", 0.0999, 0.2737, 0.7247], ["Ga", 0.5458, 0.61, 0.5033], ["Al", 0.6511, 0.3798, 0.4754], ["O", 0.2747, 0.7994, 0.0651], ["O", 0.233, 0.5146, 0.7559], ["O", 0.6375, 0.2949, 0.1938], ["O", 0.8894, 0.282, 0.8544], ["O", 0.9382, 0.9695, 0.3921], ["Ga", 0.2004, 0.9691, 0.6821], ["O", 0.4826, 0.576, 0.17], ["O", 0.0566, 0.1426, 0.9376], ["Al", 0.9156, 0.3669, 0.4692], ["O", 0.1581, 0.4674, 0.3339], ["Ga", 0.5589, 0.8003, 0.3313], ["O", 0.5788, 0.0825, 0.3518], ["O", 0.3019, 0.5356, 0.0258], ["Ga", 0.245, 0.5957, 0.8941], ["O", 0.3084, 0.8772, 0.6278], ["O", 0.0744, 0.9048, 0.9545], ["O", 0.7874, 0.5006, 0.2322], ["Ga", 0.3711, 0.8069, 0.9319], ["O", 0.0801, 0.4825, 0.1388], ["Ga", 0.1132, 0.324, 0.2885], ["O", 0.0813, 0.4063, 0.8956], ["O", 0.518, 0.3947, 0.4021], ["Ga", 0.2211, 0.5262, 0.1893], ["O", 0.5893, 0.2652, 0.5592], ["O", 0.4013, 0.3062, 0.7136], ["Ga", 0.961, 0.0137, 0.9174], ["O", 0.7748, 0.888, 0.6621], ["O", 0.6208, 0.0568, 0.1203], ["O", 0.7521, 0.0772, 0.5246], ["O", 0.9177, 0.7136, 0.5852], ["O", 0.4627, 0.6938, 0.9945], ["O", 0.944, 0.2103, 0.514], ["O", 0.8223, 0.146, 0.262], ["O", 0.653, 0.3664, 0.7798], ["Ga", 0.393, 0.7116, 0.1449], ["Ga", 0.2608, 0.1096, 0.2083], ["O", 0.3185, 0.4168, 0.5562], ["Ga", 0.6053, 0.5181, 0.768], ["Ga", 0.2079, 0.1008, 0.9517], ["O", 0.6237, 0.6574, 0.356], ["Al", 0.6076, 0.2235, 0.8203], ["O", 0.8402, 0.3443, 0.0892], ["O", 0.4046, 0.5965, 0.4206], ["O", 0.4677, 0.5215, 0.8486], ["Ga", 0.0315, 0.512, 1.0], ["O", 0.7469, 0.5919, 0.752], ["O", 0.8482, 0.0769, 0.0138], ["Ga", 0.7942, 0.3121, 0.7305], ["Ga", 0.8096, 0.3191, 0.2499], ["Ga", 0.0898, 0.4444, 0.7244], ["O", 0.1847, 0.2432, 0.1712], ["O", 0.7289, 0.1658, 0.747], ["Ga", 0.9248, 0.8343, 0.6925], ["O", 0.5575, 0.7546, 0.5779], ["O", 0.2613, 0.7477, 0.8372]]}, "structure_after_r2scan": {"lattice_angstrom": [[11.388, -0.049, -0.122], [-0.049, 11.792, -0.124], [-0.122, -0.124, 11.792]], "sites_fractional": [["Ga", 0.0135, 0.6859, 0.4613], ["O", 0.2684, 0.6674, 0.245], ["O", 0.877, 0.5564, 0.9761], ["O", 0.661, 0.2386, 0.9613], ["O", 0.6893, 0.8667, 0.3944], ["O", 0.2502, 0.0637, 0.8039], ["O", 0.7685, 0.3329, 0.4022], ["Ga", 0.0888, 0.9267, 0.3349], ["O", 0.0622, 0.8958, 0.1889], ["O", 0.5074, 0.5245, 0.6425], ["O", 0.9077, 0.5311, 0.4584], ["O", 0.461, 0.3713, 0.0303], ["O", 0.0664, 0.4028, 0.5578], ["O", 0.1273, 0.8029, 0.4138], ["Ga", 0.359, 0.1919, 0.8096], ["O", 0.9233, 0.7577, 0.8309], ["Ga", 0.097, 0.7809, 0.8498], ["Ga", 0.273, 0.7094, 0.4013], ["Ga", 0.449, 0.4941, 0.3023], ["Ga", 0.8394, 0.5572, 0.6098], ["O", 0.4976, 0.1276, 0.8159], ["Ga", 0.8201, 0.2303, 0.9828], ["Ga", 0.1924, 0.4762, 0.4843], ["Al", 0.4713, 0.5303, 0.0149], ["Ga", 0.543, 0.9292, 0.0869], ["Ga", 0.5777, 0.1163, 0.5009], ["Ga", 0.8338, 0.8566, 0.3176], ["O", 0.5508, 0.979, 0.5722], ["O", 0.3316, 0.4107, 0.2188], ["Al", 0.0463, 0.2701, 0.8603], ["Ga", 0.0915, 0.2332, 0.5693], ["Ga", 0.4348, 0.8682, 0.5549], ["O", 0.9571, 0.5366, 0.7353], ["O", 0.9252, 0.0126, 0.7667], ["Ga", 0.4284, 0.3071, 0.5401], ["Ga", 0.5597, 0.1659, 0.2293], ["Al", 0.16, 0.8879, 0.0835], ["O", 0.4054, 0.82, 0.4043], ["O", 0.0842, 0.8601, 0.7117], ["O", 0.0968, 0.6419, 0.9255], ["Ga", 0.6692, 0.8716, 0.5477], ["O", 0.8309, 0.3883, 0.6061], ["Al", 0.6066, 0.3432, 0.0549], ["O", 0.8896, 0.7158, 0.3488], ["Ga", 0.8611, 0.112, 0.4138], ["O", 0.4737, 0.9266, 0.9523], ["Al", 0.7897, 0.4938, 0.082], ["O", 0.9628, 0.3321, 0.3227], ["O", 0.3983, 0.1578, 0.4947], ["O", 0.6475, 0.4845, 0.0228], ["Ga", 0.3363, 0.303, 0.0993], ["Ga", 0.3743, 0.4622, 0.7118], ["O", 0.1773, 0.2424, 0.4278], ["Al", 0.2553, 0.1179, 0.4597], ["Al", 0.8749, 0.6157, 0.8375], ["O", 0.691, 0.5299, 0.5156], ["O", 0.2226, 0.0306, 0.3382], ["O", 0.2372, 0.0203, 0.0824], ["O", 0.4043, 0.1762, 0.1805], ["Ga", 0.7843, 0.0381, 0.1544], ["O", 0.787, 0.8889, 0.1755], ["O", 0.1651, 0.6275, 0.5003], ["Ga", 0.7987, 0.0494, 0.675], ["Ga", 0.7803, 0.5914, 0.3595], ["O", 0.2893, 0.2329, 0.9528], ["O", 0.1641, 0.0835, 0.5745], ["O", 0.4998, 0.8277, 0.1929], ["O", 0.0996, 0.2761, 0.7231], ["Ga", 0.5421, 0.6091, 0.5105], ["Al", 0.6531, 0.3813, 0.4814], ["O", 0.2794, 0.7999, 0.0632], ["O", 0.2306, 0.5185, 0.7533], ["O", 0.6402, 0.2952, 0.1921], ["O", 0.8916, 0.2829, 0.8543], ["O", 0.937, 0.9692, 0.3863], ["Ga", 0.1963, 0.9712, 0.681], ["O", 0.4841, 0.5743, 0.174], ["O", 0.0591, 0.1462, 0.9375], ["Al", 0.9157, 0.3688, 0.469], ["O", 0.161, 0.4647, 0.3353], ["Ga", 0.5544, 0.7898, 0.3344], ["O", 0.5864, 0.0895, 0.3524], ["O", 0.3017, 0.5405, 0.0269], ["Ga", 0.2508, 0.5972, 0.8925], ["O", 0.3028, 0.8799, 0.6226], ["O", 0.0786, 0.9083, 0.9515], ["O", 0.7893, 0.5015, 0.2304], ["Ga", 0.3822, 0.8031, 0.9348], ["O", 0.0739, 0.4861, 0.1369], ["Ga", 0.1171, 0.3198, 0.2938], ["O", 0.0854, 0.4091, 0.8931], ["O", 0.5161, 0.3958, 0.4063], ["Ga", 0.2176, 0.5244, 0.192], ["O", 0.5904, 0.2678, 0.5608], ["O", 0.3955, 0.3055, 0.713], ["Ga", 0.9629, 0.0169, 0.9167], ["O", 0.7746, 0.8923, 0.6615], ["O", 0.6228, 0.0574, 0.1232], ["O", 0.7538, 0.0747, 0.5246], ["O", 0.9113, 0.7125, 0.5848], ["O", 0.4702, 0.6888, 0.9985], ["O", 0.9423, 0.213, 0.5105], ["O", 0.827, 0.148, 0.2622], ["O", 0.6521, 0.3663, 0.7816], ["Ga", 0.3909, 0.7051, 0.1428], ["Ga", 0.2609, 0.1092, 0.2102], ["O", 0.3157, 0.4158, 0.5575], ["Ga", 0.6032, 0.5165, 0.7737], ["Ga", 0.2111, 0.0959, 0.9528], ["O", 0.6217, 0.6504, 0.3604], ["Al", 0.6073, 0.2232, 0.8186], ["O", 0.8416, 0.3453, 0.0887], ["O", 0.3997, 0.5944, 0.4223], ["O", 0.4641, 0.5165, 0.8533], ["Ga", 0.0368, 0.5157, 0.9962], ["O", 0.7431, 0.5936, 0.7551], ["O", 0.8514, 0.0791, 0.0148], ["Ga", 0.7945, 0.3136, 0.7291], ["Ga", 0.8101, 0.3219, 0.2492], ["Ga", 0.0868, 0.4441, 0.7237], ["O", 0.181, 0.2394, 0.1744], ["O", 0.7278, 0.1679, 0.742], ["Ga", 0.9214, 0.8307, 0.6931], ["O", 0.5568, 0.7574, 0.575], ["O", 0.2679, 0.7473, 0.837]]}, "run_times": ["r²SCAN and HSE06 on the channel's crystal in our DFT code (4 atoms): 11 s on 16 vCPUs (Intel Xeon).", "melt, quench and vibrations of the glass with PET-MAD, 6 runs (125 atoms): 2,249 to 2,821 s each on 4 vCPUs (AMD EPYC).", "r²SCAN relaxation of the glass in our DFT code, 6 runs (125 atoms): 115 to 425 s each on 16 vCPUs (AMD EPYC, Intel Xeon).", "levels of the glass in our DFT code, once with HSE06 and twice with dielectric-dependent PBE0, 6 runs (125 atoms): 427 to 849 s each on 16 vCPUs (AMD EPYC, Intel Xeon).", "melt and quench of the insulator on the channel with PET-MAD, 10 runs (302 atoms): 1,309 to 2,416 s each on 16 vCPUs (AMD EPYC, Intel Xeon).", "r²SCAN relaxation of the stack in our DFT code, 10 runs (392 atoms): 257 to 1,077 s each on 16 vCPUs (AMD EPYC, Intel Xeon)."]}